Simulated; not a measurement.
{"formula": "ZrSnSb", "space_group": "Fddd", "property": "electric field gradients and quadrupole couplings", "method": {"name": "r²SCAN", "program": "dft", "known_error": "In our tests on 74 crystals, 83 quadrupole couplings of various elements lay typically 10% from the measured ones, and within 25% four times in five, though small ones can be far off."}, "notes": ["The gradients are for atoms at rest. Vzz is the tensor's principal value of largest size. A coupling is the size of eQVzz/h, for the isotope's tabulated quadrupole moment Q (Stone, IAEA, INDC(NDS)-0833, 2021).", "Spin–orbit coupling is left out, which can move the gradients at and beside Sn and Sb. In our tests it moved some heavy elements' by next to nothing, and Bi's in Bi₂Se₃ by over half."], "caution": "Some of these results are doubtful; see the notes after them.", "structure": {"origin_choice": 2, "cell": {"a": 5.65, "b": 10.434, "c": 20.175}, "sites": [["Zr", "16g", 0.125, 0.125, 0.2503], ["Sn", "16f", 0.125, 0.2947, 0.125], ["Sb", "16g", 0.125, 0.125, 0.5516]], "relaxed_in": "r²SCAN", "starting_structure": "a calculated one from the Alexandria database"}, "values": {"sites": {"Zr": {"Vzz_1e21_V_per_m2": -5.33, "asymmetry": 0.59, "isotope": "91Zr", "quadrupole_coupling_size_MHz": 22.7, "highest_NQR_line_MHz": 6.42}, "Sn": {"Vzz_1e21_V_per_m2": -35.5, "asymmetry": 0.44}, "Sb": {"Vzz_1e21_V_per_m2": -22.0, "asymmetry": 0.8, "Vzz_axis": "at 90° to its shortest bond (to Sb)", "isotope": "121Sb", "quadrupole_coupling_size_MHz": 289, "highest_NQR_line_MHz": 78.9}}}, "ground_state": {"method": "r²SCAN", "program": "dft", "energy_above_hull_meV_per_atom": 120, "magnetic_order": "none"}, "notes_on_the_results": {"notes": ["By Löwdin's projections, Sb's p orbital along the axis of Vzz holds 1.25 electrons, and the two across it 1.08 each on average. These counts move charge from anions to cations, so they compare only between sites with like neighbours, and to about 0.03 electron. In our tests an imbalance of under 0.2 electron followed the gradient poorly.", "At Zr and Sn, a coarser mesh of k-points may change the gradient by up to a quarter, or by 0.04 × 10²¹ V/m² where it is small.", "The remaining notes are on the crystal's structure and ground state.", "Another structure of this formula, one built by analogy with a form of ZrGeSb, in space group P4/nmm, lies 118 meV per atom below the crystal."]}, "run_times": {"this_property": ["r²SCAN single point with electric field gradients, 2 runs (12 atoms): 20 s (320 k-points) and 21 s (675 k-points) on 16 vCPUs (Intel Xeon).", "r²SCAN single point (12 atoms, 320 k-points): 24 s on 16 vCPUs (Intel Xeon).", "Together these used 17 vCPU-minutes."]}}